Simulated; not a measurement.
{"formula": "Sr2NiGe3", "space_group": "Fmmm", "property": "electric field gradients and quadrupole couplings", "method": {"name": "r²SCAN", "program": "our DFT code", "known_error": "In our tests on 74 crystals, 83 quadrupole couplings of various elements lay typically 10% from the measured ones, and within 25% four times in five, though small ones can be far off."}, "notes": ["The gradients are for atoms at rest. Vzz is the tensor's principal value of largest size. A coupling is the size of eQVzz/h, for the isotope's tabulated quadrupole moment Q (Stone, IAEA, INDC(NDS)-0833, 2021). A site's number counts its element's sites in the structure's order.", "The gradient at Ni is less sure than the known error says. In our repeats of gradients over 0.3 × 10²¹ V/m² that passed our other checks, our DFT code's and VASP's sizes differed by over a quarter at 17 of 48 sites of Ni and 12 of 44 of Ir, against 4% of all others."], "caution": "Some of these results are doubtful; see the notes after them.", "values": {"sites": {"Sr1": {"Vzz_1e21_V_per_m2": -2.21, "asymmetry": 0.61, "isotope": "87Sr", "quadrupole_coupling_size_MHz": 16.3, "highest_NQR_line_MHz": 2.63}, "Sr2": {"Vzz_1e21_V_per_m2": -1.34, "asymmetry": 0.9, "isotope": "87Sr", "quadrupole_coupling_size_MHz": 9.87, "highest_NQR_line_MHz": 1.53}, "Ni": {"Vzz_1e21_V_per_m2": 1.82, "asymmetry": 0.47, "isotope": "61Ni", "quadrupole_coupling_size_MHz": 7.14, "highest_NQR_line_MHz": 3.7}, "Ge1": {"Vzz_1e21_V_per_m2": 7.08, "asymmetry": 0.47, "Vzz_axis": "along a", "isotope": "73Ge", "quadrupole_coupling_size_MHz": 33.6, "highest_NQR_line_MHz": 5.49}, "Ge2": {"Vzz_1e21_V_per_m2": 7.02, "asymmetry": 0.46, "Vzz_axis": "at 89° to its shortest bond (to Ni)", "isotope": "73Ge", "quadrupole_coupling_size_MHz": 33.3, "highest_NQR_line_MHz": 5.45}}}, "structure": {"cell": {"a": 8.353, "b": 9.343, "c": 14.495}, "sites": [["Sr", "8f", 0.25, 0.25, 0.25], ["Sr", "8h", 0, 0.2463, 0], ["Ni", "8i", 0, 0, 0.3327], ["Ge", "8i", 0, 0, 0.174], ["Ge", "16n", 0.2376, 0, 0.4129]], "relaxed_in": "r²SCAN", "starting_structure": "a calculated one from the Alexandria database"}, "ground_state": {"method": "r²SCAN", "program": "our DFT code", "energy_above_hull_meV_per_atom": 0, "magnetic_order": "none"}, "notes_on_the_results": {"notes": ["By Löwdin's projections, Ge1's p orbital along the axis of Vzz holds 0.85 electrons, and the two across it 1.07 each on average; Ge2's p orbital along the axis of Vzz holds 0.85 electrons, and the two across it 1.07 each on average. These counts move charge from anions to cations, so they compare only between sites with like neighbours, and to about 0.03 electron. In our tests such counts followed large changes of a gradient, but not always those of about 10%.", "At Sr1, Sr2 and Ni, a coarser mesh of k-points may change the gradient by up to a quarter, or by 0.04 × 10²¹ V/m² where it is small.", "Where the asymmetry is near 1, Vzz's sign and axis say little."]}, "run_times": {"this_property": ["Our DFT code, r²SCAN single point with electric field gradients, 2 runs (12 atoms): 12 s (360 k-points) and 24 s (720 k-points) on 16 vCPUs (AMD EPYC).", "Our DFT code, r²SCAN single point (12 atoms, 360 k-points): 16 s on 16 vCPUs (AMD EPYC).", "Together these used 14 vCPU-minutes."]}}